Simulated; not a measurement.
{"property": "the formation energy and dipole of a step, from a vicinal face", "crystal": "fcc Pt", "terrace": "(111)", "step": "the A step (close-packed, with a square microfacet)", "vicinal_face": "(557)", "PBEsol_sizes_ang": {"terraces' width": 13.59, "step's period": 2.77, "step's height": 2.26}, "series": ["The A step (close-packed, with a square microfacet) on Pt(111), by the terraces' width", "The A step (close-packed, with a square microfacet) between (111) terraces, on the (557) faces of fcc crystals, by the crystal"], "method": "Plane-wave PAW DFT in VASP 6.6.1, in r²SCAN+rVV10, PBEsol, RPBE and LDA, with the dataset Pt (made for PBE), a cutoff of 400 eV and 0.3 eV of first-order Methfessel–Paxton smearing, from which the energies are extrapolated to none. In rVV10, b is 11.95. PBEsol relaxed the atoms, keeping their symmetry, until no force passed 0.007 eV/Å, with rough real-space projectors and 24 k-points in the whole zone. Each method's energy is a single point on that structure, stretched to the method's own bulk lattice, on 104 k-points in PBEsol and as dense a mesh in the others. Each slab's energy includes a small correction for the truncation of its Ewald sum. The runs have no spin. There is no spin–orbit, zero-point or thermal term. No reconstruction was tried, though some real faces and edges have one.", "definitions": "A vicinal face is a regular staircase of terraces and steps, each one layer high. The step's energy is the face's energy less that of its terraces, for each period or length of step, so it includes the steps' interaction at this spacing. The terraces' part is read from a straight line through the energies of relaxed flat slabs of 4 to 11 layers, whose single points have 1600 k-points, at as many Pt atoms for the area projected on the terrace. That fit, and the mean that gives the terrace's work function, weight the thicker slabs more. The dipole is the fall in the work function from the flat terrace's, times the face's area for each period of step and the vacuum's permittivity, and is positive with its positive end outward. Each slab was cut from the bulk crystal with a centre of inversion, so that its two faces are alike, and no atom is held. Lengths are in Å, and atoms are listed from the outermost in. Neighbours are those within 3.32 Å as cut. An atom's move and the mean change in its distances to them are from the slab as cut. Its d centre is the mean energy of its filled d states, relative to the Fermi level.", "known_errors": "This method missed our check against 13 measured step energies, some of which are free energies at high temperature. r²SCAN+rVV10's median error was 17% (PBEsol 11%, LDA 14%, RPBE 41%), within our mark of 20%, but only 61% of clearly different pairs came in the right order, where we asked for 80%. Its eight values on Cu, Ag, Pt and Pb were all within 20%, and two on TiN(100) within 31%. On Nb(110) it was five times the measured value, whose surface probably held oxygen. Its dipoles were 28% under the measured one on Cu(111), and 76% under on Pt(111). In PBEsol tests, steps' energies on Cu(111), Cu(100), Ru(0001), Mo(110) and Ir(111) stayed within ±1.5% in slabs 16 to 24 Å thick. Al's were up to 17% higher at 18 Å than at 24 Å with a denser k-mesh and wider smearing, and their dipoles were up to 3.5 times as large, or of the other sign. From 24 to 36 Å, four of Al's then stayed within ±3%, though their dipoles still moved by 10 to 28%. One on Ir(110) varied by ±9% from 18 to 30 Å, one on Pb(100) by ±10% from 18 to 24 Å, and one on Pb(111) by ±13% from 18 to 36 Å. On wide terraces of Cu and Ag, a k-mesh 1.7 times as dense each way moved them by 1 to 3%. Relaxing in each method moved those on Cu, Ru, Mo and TiN(100) by at most 0.5%. None of 13 steps found a lower structure when shaken in a cell twice as long.", "step_energy_meV_per_period": {"r²SCAN+rVV10": 351, "PBEsol": 368, "RPBE": 251, "LDA": 392}, "step_energy_meV_per_ang": {"r²SCAN+rVV10": 126.2, "PBEsol": 133.0, "RPBE": 89.0, "LDA": 142.0}, "agreement": "The methods agree on its sign, and their range is 41% of their mean.", "changes_in_PBEsol's_energy_per_period_in_numerical_checks": {"a slab about 13 Å thick in place of 18": "+8 meV (2%)", "a k-mesh about 1.25 times as coarse each way": "+1 meV (0%)", "the two flat slabs of the nearest thicknesses in place of the line through all": "-11 meV (3%)"}, "trial_with_spin": "In r²SCAN+rVV10, on the relaxation's k-mesh and begun with 1 μB on each transition-metal atom, the thinner slab kept up to 0.22 μB on an atom, and changed in energy by -6 meV for each period of step, with its terrace and all that lies beneath.", "vicinal_face's_surface_energy_J_per_m2": {"r²SCAN+rVV10": 2.143, "PBEsol": 1.967, "RPBE": 1.359, "LDA": 2.132}, "vicinal_face's_work_function_eV": {"r²SCAN+rVV10": 5.74, "PBEsol": 5.74, "RPBE": 5.47, "LDA": 5.99}, "step_dipole_debye_per_period": {"r²SCAN+rVV10": 0.085, "PBEsol": 0.083, "RPBE": 0.075, "LDA": 0.081}, "change_in_PBEsol's_dipole_on_the_thinner_slab": "-0.007 debye (8%)", "in_PBEsol": {"missing_neighbours_per_period_beyond_the_terraces'": 2.0, "estimate_from_the_terrace's_energy_and_square_roots_of_neighbour_counts_meV_per_period": 569, "fall_in_the_step's_energy_by_relaxation_meV_per_period": 232, "slab": {"face": "(557)", "atoms": {"Pt": 45}, "thickness_in_the_terrace's_layers": 7.9, "cell_ang": [[2.769, 0.0, 0.0], [1.385, 13.778, 0.0], [0.0, 0.0, 29.3]], "upper_face's_atoms_that_lack_neighbours": ["Pt at 1.38 10.47 23.13; 7 neighbours; moved by +0.00 -0.24 -0.18; bonds -2.1%; d centre -2.59 eV", "Pt at 2.77 8.18 22.87; 9 neighbours; moved by +0.00 -0.17 -0.05; bonds -0.5%; d centre -2.81 eV", "Pt at 1.38 5.89 22.51; 9 neighbours; moved by +0.00 -0.10 -0.02; bonds -0.5%; d centre -2.78 eV", "Pt at 2.77 3.57 22.13; 9 neighbours; moved by +0.00 -0.05 +0.00; bonds -0.4%; d centre -2.76 eV", "Pt at 1.38 1.24 21.81; 9 neighbours; moved by +0.00 -0.01 +0.07; bonds -0.4%; d centre -2.77 eV", "Pt at 1.38 12.69 21.54; 10 neighbours; moved by +0.00 +0.02 +0.19; bonds +1.1%; d centre -2.76 eV"]}}, "terrace's_surface_energy_J_per_m2": {"r²SCAN+rVV10": 2.025, "PBEsol": 1.837, "RPBE": 1.275, "LDA": 1.993}, "terrace's_work_function_eV": {"r²SCAN+rVV10": 5.83, "PBEsol": 5.82, "RPBE": 5.54, "LDA": 6.07}, "bulk_lattices_ang": {"r²SCAN+rVV10": {"a": 3.935}, "PBEsol": {"a": 3.917}, "RPBE": {"a": 3.991}, "LDA": {"a": 3.902}}, "doubts": ["Some of these results are doubtful; see the notes after them."], "notes_on_the_results": {"doubts": ["In r²SCAN+rVV10, spin lowers the thinner slab by 6 meV for each period of step, so that method's values, which are without spin, aren't of its lowest state. The other methods weren't tried with spin."]}, "run_times": ["r²SCAN+rVV10 fit of a bulk lattice, in VASP (1 atoms): 153 s on 16 vCPUs (AMD EPYC).", "PBEsol fit of a bulk lattice, in VASP (1 atoms): 38 s on 16 vCPUs (AMD EPYC).", "RPBE fit of a bulk lattice, in VASP (1 atoms): 43 s on 16 vCPUs (AMD EPYC).", "LDA fit of a bulk lattice, in VASP (1 atoms): 37 s on 16 vCPUs (AMD EPYC).", "PBEsol relaxation of a slab, in VASP, 2 runs (33 to 45 atoms): 762 to 2,091 s each on 32 vCPUs (AMD EPYC).", "r²SCAN+rVV10 single point of a slab, in VASP, 3 runs (33 to 45 atoms): 709 to 2,389 s each on 32 vCPUs (AMD EPYC).", "PBEsol relaxation of a slab, in VASP, 8 runs (4 to 11 atoms): 54 to 413 s each on 16 vCPUs (AMD EPYC, Intel Xeon).", "r²SCAN+rVV10 single point of a slab, in VASP, 8 runs (4 to 11 atoms): 139 to 958 s each on 16 vCPUs (AMD EPYC, Intel Xeon).", "PBEsol single point of a slab, in VASP, 4 runs (33 to 45 atoms): 542 to 1,350 s each on 32 vCPUs (AMD EPYC, Intel Xeon).", "PBEsol single point of a slab, in VASP, 14 runs (4 to 11 atoms): 28 to 341 s each on 16 vCPUs (AMD EPYC, Intel Xeon).", "RPBE single point of a slab, in VASP (45 atoms): 1,225 s on 32 vCPUs (AMD EPYC).", "RPBE single point of a slab, in VASP, 9 runs (4 to 11 atoms): 38 to 425 s each on 16 vCPUs (AMD EPYC, Intel Xeon).", "LDA single point of a slab, in VASP, 2 runs (45 atoms): 1,000 to 1,691 s each on 32 vCPUs (AMD EPYC).", "LDA single point of a slab, in VASP, 14 runs (4 to 11 atoms): 36 to 384 s each on 16 vCPUs (AMD EPYC, Intel Xeon)."]}